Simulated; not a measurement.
{"formula": "AuTeI", "space_group": "P2_1/c", "property": "the band gap in LAK, TASK, mTASK or HLE17, semilocal stand-ins for a hybrid", "method": {"name": "a meta-GGA made for gaps, starting from the crystal as relaxed in r²SCAN+rVV10", "program": "VASP 6.6.1", "settings": {"functional": "HLE17"}, "run_in": "HLE17", "in_general": "Each meta-GGA is self-consistent on the ground state's structure and magnetic order, without spin–orbit coupling. In our tests against measured gaps, mean errors for s–p semiconductors and wide-gap insulators were: TASK +0.1 and −0.5 eV, mTASK +0.4 and +0.5, LAK −0.2 and −2.4, HLE17 −0.3 and −1.7, and r²SCAN −0.6 and −2.5. All were low for oxides with empty d shells, and TASK averaged −0.7 in oxides and fluorides. VASP gives the levels, and our own scripts find the band edges. Any check in GPAW calls Libxc through a wrapper of our own for LAK and HLE17, and makes some of its PAW files afresh.", "caveats": ["HLE17's authors scaled its exchange and correlation empirically, partly to match semiconductors' measured band gaps, and this crystal may have been among those used."]}, "values": {"band_gap_in_HLE17_in_eV": 0.93, "excess_of_the_least_direct_gap_over_the_band_gap_in_HLE17_in_eV": 0.08}, "structure": {"cell": {"a": 7.282, "b": 7.672, "c": 7.309, "beta": 105.5}, "sites": [["Au", "4e", 0.0312, 0.1372, 0.2663], ["Te", "4e", 0.1764, 0.634, 0.9862], ["I", "4e", 0.3214, 0.0899, 0.1063]], "relaxed_in": "r²SCAN+rVV10", "starting_structure": "a measured one from the Crystallography Open Database"}, "notes_on_the_results": {"notes": ["Band gap in HLE17, by VASP, on the structure that r²SCAN+rVV10 gave: 0.93 eV, indirect, from the zone-boundary point k = (0.5, 0, 0) to a point near k = (0.33, 0.02, −0.55). The least direct gap is 1.02 eV, at a point near k = (0.04, 0.39, 0.08). Here k is in the reciprocal axes of the conventional cell.", "Band gap in r²SCAN+rVV10 itself, by our DFT code in the ground state: 1.05 eV, indirect, from a point near k = (0.17, 0, 0.17) to a point near k = (0, 0.4, 0)."]}, "run_times": {"this_calculation": ["VASP, HLE17 ground state and band-edge search (12 atoms, 30 k-points): 19 min on 16 vCPUs (AMD EPYC)."]}}